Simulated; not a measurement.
{"formula": "In5S4", "space_group": "Pa-3", "property": "relaxed structure and formation energy", "method": {"name": "r²SCAN+rVV10", "program": "dft", "known_error": "On compounds with a large volume per atom in our tests, it missed measured formation enthalpies by 0.06 eV per atom and volumes by 1.7% on average. Its competing phases and elements may have used any of our builds. Put on one zero, their energies agreed within 0.13 meV per atom in nine of ten, but about one magnetic run in fifty ended in another state."}, "notes": ["A learned potential took the relaxation's first steps, and DFT finished it. No distortion of lower symmetry was looked for, except any that an order of spins or orbitals brings, so the crystal may be unstable against one.", "The hull is built from a list of measured and predicted phases of these elements, in the same method. Most of those were relaxed by a learned potential and then loosely by DFT, which in a few left the potential's cell as it was.", "A label such as In1 counts that element's sites, in the structure's order.", "The formation energy is relative to fcc In and orthorhombic S₈."], "caution": "Some of these results are doubtful; see the notes after them.", "values": {"formation_energy_eV_per_atom": -0.534, "energy_above_hull_meV_per_atom": 94, "cohesive_energy_eV_per_atom": 3.37, "band_gap_eV": 0.37, "gap_is_direct": false, "least_direct_gap_eV": 0.4, "density_g_per_cm3": 4.85, "volume_Å3_per_atom": 26.73, "magnetic_order": "none", "dimensions_of_bonding": 3, "is_polar": false, "nearest_neighbours_Å": {"In–S": 2.48, "In–In": 2.76}, "neighbours": {"In1": "5 In (3 at 2.76, 1 at 3.04 and 1 at 3.40 Å) [trigonal bipyramid]", "In2": "3 S at 2.51 Å and 1 In at 3.04 Å [InS₃, with angles of 102°]", "In3": "3 S (1 at 2.48, 1 at 2.58 and 1 at 2.59 Å) and 1 In at 2.76 Å [InS₃, with angles of 91, 103 and 106°]", "S1": "3 In at 2.48 Å", "S2": "3 In (1 at 2.51, 1 at 2.58 and 1 at 2.59 Å)"}, "lowest_mixture_of_other_formulas": [{"formula": "InS", "space_group": "Pnnm", "share_of_atoms": 0.889, "formation_energy_eV_per_atom": -0.706, "structure_is_from": "the Materials Project"}, {"formula": "In", "share_of_atoms": 0.111}], "energy_above_that_mixture_meV_per_atom": 94}, "structure": {"cell": {"a": 12.439}, "sites": [["In", "8c", 0.0789, 0.0789, 0.0789], ["In", "8c", 0.2199, 0.2199, 0.2199], ["In", "24d", 0.0334, 0.5792, 0.728], ["S", "8c", 0.4224, 0.4224, 0.4224], ["S", "24d", 0.0854, 0.7284, 0.169]], "relaxed_in": "r²SCAN+rVV10", "before_relaxation": {"source": "a calculated one from the Materials Project", "space_group": "Pa-3", "cell": {"a": 12.709}, "sites": [["In", "8c", 0.0988, 0.0988, 0.0988], ["In", "8c", 0.2309, 0.2309, 0.2309], ["In", "24d", 0.0268, 0.5676, 0.7317], ["S", "8c", 0.4247, 0.4247, 0.4247], ["S", "24d", 0.0739, 0.7432, 0.1753]]}}, "notes_on_the_results": {"notes": ["With a gap as narrow as this crystal's, r²SCAN+rVV10 can put the wrong valley lowest, as it does in Ge.", "The crystal's relaxation moved far from the starting structure.", "Through their 3 S, In2 and In3 each share corners with 6 In (In–S–In 94 to 107°).", "Another structure of this formula, one from the Materials Project in space group Pa-3 too but with its atoms arranged differently, lies 7 meV per atom above the crystal.", "No lower state came from starting with parallel or opposed spins.", "The band gap is indirect, from Γ to a point near k = (0.28, 0.28, 0.28). At their nearest, the two edges' k-points lie 0.24 Å⁻¹ apart. The least direct gap lies at Γ. Here k is in the reciprocal axes of the conventional cell.", "In r²SCAN+rVV10, a gap as narrow as this crystal's is often half the real one, or less."]}, "run_times": {"relaxation_and_ground_state": ["The learned potential PET-MAD, first guess at the structure, which DFT may not use (72 atoms): 15 s on 4 vCPUs (Intel Xeon).", "r²SCAN+rVV10 single point, 14 runs: from 16 s (72 atoms, 3×3×3 k-mesh, light settings) to 1.9 min (144 atoms, 8 k-points, spin-polarised, light settings) on 16 vCPUs (AMD EPYC), summing to 12 min.", "r²SCAN+rVV10 relaxation, 2 runs (72 atoms, 3×3×3 k-mesh): 62 s (11 steps) and 76 s (spin-polarised, 6 steps) on 16 vCPUs (AMD EPYC).", "r²SCAN+rVV10 single point with band energies, 3 runs (72 atoms, 3×3×3 k-mesh): from 22 s (bands at 7 k-points) to 54 s (bands at 19 k-points) on 16 vCPUs (AMD EPYC), summing to 2.0 min.", "Together these used 4.4 vCPU-hours."]}}